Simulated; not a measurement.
{"step": "N2H4* → NH2NH* + H*", "covered_by": "NH*, 8 in the cell, or 7.1 a nm²", "face": "Mo(110)", "about": "Part of a network of reactions for the thermal atomic layer deposition of Mo on itself. The slab was cut from the crystal at rev-vdW-DF2's lattice (a = 3.149 Å), and is 6.7 Å thick, with its lowest 50% of atoms held. In rev-vdW-DF2's tests of this slab with Cl, CO and an adatom, a finer k-mesh than the energies' moved an energy of adsorption by up to 0.03 eV (1.5%), a wider cell (where the site was the same) by 0.02 eV (0.8%), and more held layers by 0.02 eV (0.9%), where the percentages are of those energies' mean size. ", "method": "Plane-wave PAW DFT in our DFT code. rev-vdW-DF2 made the structures and vibrations, from starts that learned potentials proposed, and r²SCAN+rVV10, optB88-vdW and RPBE are single points on those structures. optB88-vdW is close kin to rev-vdW-DF2, so their agreement shows little. RPBE has no dispersion, so it binds large fragments too weakly, to the slab and to each other. A star marks what is adsorbed. Energies are electronic, with no zero-point energy unless they say so. PET-MAD ran with D3 dispersion. The slab is Mo64, with its lowest 32 atoms held, in a cell of 1.12 nm² by 22.5 Å, with a dipole correction. Its k-mesh is 2×2 shifted for structures and 3×3 for energies, which are extrapolated from a Gaussian smearing of 0.2 eV. Each energy had a search for lower electronic states. rev-vdW-DF2's also tested for a magnet, and the other methods have spin only where it found one. In a bond or a structure the slab's atoms are marked (s) and the layer's (l), and z is from the slab's highest atom under the layer alone. Atoms count as bonded within 1.22 times the sum of their covalent radii plus 0.1 Å, and hollows of different stacking aren't told apart. Wavenumbers are with the slab held still, so by the reduced mass the stretch of a bond to one of its atoms is too low, by up to about half where that atom is much the lighter. The layer is held still too, so the stretch of a heavy atom's bond to one of its light atoms can be several times too low. The layer's copies are spectators, and whatever the equation names is added to them. Every structure has that same count, which stay whole on the slab but are arranged anew, and its energy is taken against the layer alone, as its own search arranged it, which needn't be the lowest way. What is added can squeeze the spectators into the rest of a small cell, which can cost more than on a wide face at this coverage. Only a metal atom that is added, bare or in a complex, may bond to spectators, and not if one of its ligands is their like. Any other bond to one counts as another species, and so as another step. Whether such a layer would form, or last at a process's temperature, isn't tested here. Each reactant and product is at its lowest found, in a cell of its own with the whole layer.", "the_layer_alone_in_rev-vdW-DF2": {"copies_by_their_bonds": {"N to 3 Mo": 6, "N to 4 Mo": 2}}, "search": "The learned potential PET-MAD began 18 scans and 40 guesses with the bonds half made, tried tops in 112 further arrangements of the spectators, and refined the lowest. DFT tried 3 of its lowest paths, and a lower one may exist. Moves between sites, of the spectators too, are taken to be faster than the step.", "known_errors": ["Against 15 barriers of small molecules on Ru, Rh, Ir and NiAl, derived from measurements (three are those of functionals that match molecular beams, one of them RPBE), the mean absolute error was 0.41 eV (46% of the mean size) in rev-vdW-DF2, 0.50 (55%) in r²SCAN+rVV10, 0.35 (39%) in optB88-vdW and 0.16 (18%) in RPBE. On average rev-vdW-DF2 put the 7 from the gas 0.56 eV (77%) too low, the 5 splittings on the surface 0.29 eV (31%) too low and the 3 recombinations 0.28 eV (22%) too high. In rev-vdW-DF2, 29 differences between them of over 0.2 eV (0.87 on average) were 58% off, and 86% had the right sign. So rev-vdW-DF2 missed our pass mark (0.2 eV and 25%, with differences under 50% off and 85% right in sign). RPBE met it. Trends between faces are barely tested. No measured case had a halogen, a precursor or a large ligand, or was on Mo or a silicide.", "That check is of clean faces. Among spectators only two values were checked, water's binding among O on Ru and CO's barrier to burning among O on Rh (with 0.44 of a layer, against the measured 0.5), and the mean absolute error was 0.18 eV (20% of the mean size) in rev-vdW-DF2, 0.33 (37%) in r²SCAN+rVV10, 0.18 (21%) in optB88-vdW and 0.27 (30%) in RPBE. These are too few for a pass.", "A lower arrangement may exist. A fragment that is no step's reactant has seldom had such a start.", "Of 161 random states and tops on covered faces, a search twice as long from another seed found one lower by over 0.1 eV for 29 (18%), by 1.12 eV at most, and only a higher one for 25. It found one for 1 of the 2 that had none.", "In 14 random cases with no spin in the narrower cells, VASP's r²SCAN+rVV10 gave the saddles' heights over their two ends within 0.008 eV of this program's on average (1.0% of their mean size), and 0.04 eV at worst."], "outcome": "The top is a saddle that was converged on DFT's forces, with a negative curvature along its mode. DFT relaxations from its two sides gave the structures before and after it. Those could stop at 0.05 eV/Å, so either may be a shelf and no true minimum.", "top_above_the_reactants_eV": {"covered": {"rev-vdW-DF2": 0.6, "r²SCAN+rVV10": 0.57, "optB88-vdW": 0.67, "RPBE": 0.75, "range": "0.18 eV, 28% of their mean size (0.10 eV without RPBE)"}, "clean": {"rev-vdW-DF2": 0.58, "r²SCAN+rVV10": 0.59, "optB88-vdW": 0.63, "RPBE": 0.69}}, "top_above_the_free_molecule_eV": {"covered": {"r²SCAN+rVV10": -0.49, "optB88-vdW": -0.38, "RPBE": 0.59, "signs": "differ, but only by RPBE's"}, "clean": {"rev-vdW-DF2": -1.15, "r²SCAN+rVV10": -1.29, "optB88-vdW": -1.09, "RPBE": -0.22}}, "top_above_the_products_eV": {"covered": {"rev-vdW-DF2": 1.77, "r²SCAN+rVV10": 1.88, "optB88-vdW": 1.84, "RPBE": 1.79, "range": "0.11 eV, 6% of their mean size (0.11 eV without RPBE)"}, "clean": {"rev-vdW-DF2": 1.83, "r²SCAN+rVV10": 1.93, "optB88-vdW": 1.87, "RPBE": 1.81}}, "reaction_energy_eV": {"covered": {"rev-vdW-DF2": -1.16, "r²SCAN+rVV10": -1.3, "optB88-vdW": -1.17, "RPBE": -1.03, "range": "0.27 eV, 23% of their mean size (0.14 eV without RPBE)", "signs": "agree"}, "clean": {"rev-vdW-DF2": -1.25, "r²SCAN+rVV10": -1.34, "optB88-vdW": -1.24, "RPBE": -1.12}}, "rise_of_the_top_from_the_clean_face_eV": {"r²SCAN+rVV10": 0.8, "optB88-vdW": 0.71, "RPBE": 0.81, "signs": "agree"}, "rates": {"about": "By transition-state theory, at kT/h over the highest in free energy of the top and the two sides, with no tunnelling, diffusion or count of equivalent paths. Where two fragments meet, a constant is per site, and is to be multiplied by both coverages. The adsorbate's atoms vibrate harmonically on a rigid slab, with imaginary modes and those under 50 cm⁻¹ raised to that, which understates the entropy of what is loosely bound. They leave out the layer's own vibrations and the entropy of its arrangements.", "°C": [200, 300, 400], "forward": {"rev-vdW-DF2_zero_point_change_to_the_top_eV": -0.18, "rev-vdW-DF2_prefactor_over_the_top_at_300_°C_per_s": "5.4e+12", "log10_rate_constant_per_s": {"rev-vdW-DF2": [8.1, 9.0, 9.6], "r²SCAN+rVV10": [8.4, 9.2, 9.8], "optB88-vdW": [7.4, 8.4, 9.1], "RPBE": [6.5, 7.7, 8.5], "range": [1.9, 1.5, 1.3], "range_without_RPBE": [1.0, 0.8, 0.7]}}, "backward": {"rev-vdW-DF2_zero_point_change_to_the_top_eV": -0.04, "rev-vdW-DF2_prefactor_over_the_top_at_300_°C_per_s": "2.2e+13", "log10_rate_constant_per_s": {"rev-vdW-DF2": [-5.2, -1.9, 0.4], "r²SCAN+rVV10": [-6.3, -2.8, -0.4], "optB88-vdW": [-5.9, -2.5, -0.1], "RPBE": [-5.4, -2.1, 0.3], "range": [1.1, 0.9, 0.8], "range_without_RPBE": [1.1, 0.9, 0.8]}}, "from_the_gas": {"about": "Of an ideal gas that is trapped at every collision, and then either leaves or takes this step, on 15 sites a nm². It assumes a free way to where the path begins, which may be a ready hole in the layer, so the real chance may be orders of magnitude lower.", "collisions_per_site_and_s_at_10_Pa": [14000.0, 13000.0, 12000.0], "log10_chance_per_collision_if_the_way_in_is_free": {"rev-vdW-DF2": [0.0, -0.1, -0.3], "r²SCAN+rVV10": [0.0, 0.0, -0.2], "optB88-vdW": [-0.1, -0.3], "RPBE": [-9.6, -8.6, -7.9], "range_without_RPBE": [0.1, 0.3, 0.5]}}}, "in_rev-vdW-DF2": {"apart": {"N2H4*": "N to 1 Mo (×2)", "H*": "H to 3 Mo", "NH2NH*": "N to 2 Mo; N to 1 Mo"}, "along_the_path": {"before": {"eV_against_the_top_on_the_structures_mesh": -0.47, "parting_N1–H3_Å": 1.03, "bonded": "N to 1 Mo (×2)"}, "top": {"eV_against_the_top_on_the_structures_mesh": 0.0, "parting_N1–H3_Å": 1.29, "bonded": "N to 2 Mo; H to 1 Mo; N to 1 Mo"}, "after": {"eV_against_the_top_on_the_structures_mesh": -1.84, "parting_N1–H3_Å": 2.84, "bonded": "N to 2 Mo; H to 3 Mo; N to 1 Mo"}}, "at_the_top": {"bonds_to_the_slab_Å": {"N1–Mo(s)": [2.24, 2.48], "H3–Mo(s)": [1.91], "N4–Mo(s)": [2.31]}, "own_bonds_Å": {"N1–H2": 1.03, "N1–H3": 1.29, "N1–N4": 1.47, "N4–H5": 1.03, "N4–H6": 1.03}, "bader_charge_e": -0.34, "bader_charges_e": {"N1": -0.74, "H2": 0.35, "H3": 0.06, "N4": -0.73, "H5": 0.35, "H6": 0.38}, "work_function_eV": {"the_layer_alone": 3.26, "with_it": 2.68}, "wavenumbers_cm-1": "1159i 142 176 257 309 408 525 735 825 961 1012 1188 1251 1513 1556 3198 3235 3375", "to_the_nearest_spectators_Å": ["H6–N(l) 3.21", "H6–N(l) 3.32", "N4–N(l) 3.38"], "structure_Å": "N1 0.00 0.00 1.67; H2 -0.07 0.61 2.50; H3 1.24 -0.34 1.53; N4 -0.40 -1.38 1.98; H5 0.25 -1.82 2.65; H6 -1.36 -1.35 2.36; Mo(s) 1.58 0.39 -0.19; Mo(s) -1.16 0.54 -0.17; Mo(s) -0.28 -2.14 -0.19; N(l) -4.31 -1.19 1.11; N(l) -3.18 -3.86 1.18; N(l) 1.98 -3.64 1.18"}}, "doubts": ["The barrier to getting through the layer from the gas has no estimate here, and may be what limits this step."], "run_times": ["a search for a fragment's layers with the learned potential PET-MAD (100 atoms): 1,037 s on 16 vCPUs (AMD EPYC).", "anneals by molecular dynamics, and relaxations with a learned potential, and not DFT (80 atoms): 88 s on one shared H100.", "relaxations with a learned potential, and not DFT (80 atoms): 1 s on one shared H100.", "rev-vdW-DF2 relaxation of a slab in our DFT code, 5 runs (80 atoms): 45 to 83 s each on 16 vCPUs (AMD EPYC).", "rev-vdW-DF2 single point on a slab in our DFT code, with a search for lower electronic states, 3 runs (80 to 86 atoms): 21 to 313 s each on 16 vCPUs (AMD EPYC).", "a search for a fragment's poses with the learned potential PET-MAD (70 atoms): 176 s on 16 vCPUs (AMD EPYC).", "a search for a step's saddles with the learned potential PET-MAD, 2 runs (70 to 86 atoms): 1,030 to 1,137 s each on 16 vCPUs (AMD EPYC).", "a search for a fragment's poses among spectators with the learned potential PET-MAD (86 atoms): 235 s on 16 vCPUs (Intel Xeon).", "rev-vdW-DF2 search for a saddle and its ends in our DFT code, with the learned potential PET-MAD choosing the steps (86 atoms): 798 s on 16 vCPUs (AMD EPYC).", "r²SCAN+rVV10 single point on a slab in our DFT code, with a search for lower electronic states, 2 runs (80 to 86 atoms): 119 to 154 s each on 16 vCPUs (AMD EPYC).", "optB88-vdW single point on a slab in our DFT code, with a search for lower electronic states, 2 runs (80 to 86 atoms): 39 to 56 s each on 16 vCPUs (AMD EPYC).", "RPBE single point on a slab in our DFT code, with a search for lower electronic states, 2 runs (80 to 86 atoms): 37 to 84 s each on 16 vCPUs (AMD EPYC, Intel Xeon).", "rev-vdW-DF2 force constants of an adsorbate by finite differences in our DFT code (86 atoms): 526 s on 16 vCPUs (AMD EPYC)."]}